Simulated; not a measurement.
{"formula": "Eu3WO6Cl3", "space_group": "P6_3/m", "property": "Mössbauer parameters", "of": {"nucleus": "151Eu"}, "method": {"name": "r²SCAN", "program": "dft", "known_error": "In our tests its isomer shifts missed 26 measured ones by 1.3 mm/s on average, of a range of 14."}, "notes": ["The parameters are for atoms at rest. Velocities are for the γ ray of 21.54 keV. The coupling is eQVzz, for the ground level's tabulated quadrupole moment Q of +903 mb (Stone, IAEA, INDC(NDS)-0833, 2021).", "The isomer shift is against EuF₃, from the density at the nucleus by a straight line that is fitted to the measured shifts of 26 sites. It spreads the shifts of Eu(II) about half as widely again as they are measured. For Eu(III) it has held only in oxides and a fluoride. Beside Cl and Br, r²SCAN left that ion partly divalent, and its shift 4 mm/s too low. We haven't compared this nucleus's calculated couplings with measured ones.", "Spin–orbit coupling is left out, which can move the gradients at and beside Eu and W. In our tests it moved some heavy elements' by next to nothing, and Bi's in Bi₂Se₃ by over half.", "The gradients are those of the magnetic state, whose order, uneven filling of the orbitals or slight distortion can give a site a gradient or an asymmetry that the structure's symmetry forbids.", "The remaining notes are on the crystal's structure and ground state.", "r²SCAN puts Eu's filled 4f levels too high, which narrows the gap of a compound of divalent Eu or closes it, and its volume can be 5% too small. It also binds trivalent Eu too weakly, by about 0.6 eV for each Eu atom beyond its usual error, in our test against measurement.", "Beside the open 4f shell of trivalent Ce, Eu or Yb, the gap in r²SCAN usually opens at the 4f levels, and was 4 to 8 times too narrow in our tests on five oxides.", "r²SCAN can choose the wrong magnetic order, or give one to a crystal that really has none."], "caution": "The crystal's structure or ground state is in some doubt; see the notes after the results.", "values": {"sites": {"Eu": {"isomer_shift_mm_per_s": -0.4, "quadrupole_coupling_mm_per_s": null}}}, "structure": {"cell": {"a": 9.202, "c": 5.292}, "sites": [["Eu", "6h", 0.4051, 0.0915, 0.25], ["W", "2c", "1/3", "2/3", 0.25], ["O", "12i", 0.1601, 0.5235, 0.017], ["Cl", "6h", 0.0496, 0.8076, 0.25]], "relaxed_in": "r²SCAN", "starting_structure": "a calculated one from the Materials Project"}, "ground_state": {"method": "r²SCAN", "program": "dft", "energy_above_hull_meV_per_atom": 0, "magnetic_order": "antiferromagnetic"}, "notes_on_the_results": {"notes": ["At Eu the calculation gives a quadrupole coupling eQVzz of −5.26 to −5.00 mm/s, from Vzz = −4.19 to −3.98 at right angles to c and η = 0.32 to 0.34, with Vzz in 10²¹ V/m².", "No quadrupole coupling is given as a value, since the f shell isn't half full, and this calculation can't be relied on for which of its orbitals are filled.", "No hyperfine field is given, since in our tests at Eu and Gd its contact part was 3 to 8 times the whole measured field.", "The remaining notes are on the crystal's structure and ground state.", "Its Eu has a moment of about 6 μB, which marks it as trivalent, or nearly so. The real trivalent ion has no moment in its ground state, since its orbital moment, which is left out here, cancels its spin. r²SCAN also puts its one empty majority-spin 4f level at or just above the Fermi level, which closes any real gap or makes it far too narrow."]}, "run_times": {"this_property": ["r²SCAN single point with electric field gradients (26 atoms, 112 k-points, spin-polarised): 6.1 min on 16 vCPUs (Intel Xeon)."]}}